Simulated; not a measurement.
{"formula": "Zn2SiO4", "space_group": "R-3", "property": "Seebeck coefficient against doping and temperature", "of": {"carriers": "holes"}, "method": {"name": "Boltzmann equation at a constant relaxation time, on r²SCAN's bands with spin–orbit coupling", "program": "The DFT code and BoltzTraP2 26.3.1"}, "notes": ["BoltzTraP2 interpolated the bands from 73 k-points that symmetry leaves distinct, and misses further points near the edges by about 2 meV.", "Each mass is that of one parabolic band with as many holes and the same conductivity or Seebeck coefficient.", "The values without an axis are for grains of all orientations side by side.", "While one sign of carrier conducts, the coefficient depends on how the relaxation time changes with energy, and not on its length. The second set of values has scattering in proportion to the density of states, which in doped crystals missed measurements by more, nearly always falling short, and sometimes had the wrong sign.", "Doping only moves the Fermi level in the static crystal's bands, which is crude at 10²¹ per cm³. Phonon drag and polarons are left out, and whether the crystal can be so doped or so heated isn't calculated.", "The remaining notes are on the crystal's structure and ground state.", "The gap in r²SCAN is typically 20 to 30% too narrow, by our tests."], "caution": "Some of these results are doubtful; see the notes after them.", "structure": {"cell": {"a": 13.942, "c": 9.289}, "sites": [["Zn", "18f", 0.0171, 0.2094, 0.0844], ["Zn", "18f", 0.0222, 0.2145, 0.4183], ["Si", "18f", 0.0155, 0.2114, 0.7504], ["O", "18f", 0.0036, 0.3219, 0.7488], ["O", "18f", 0.077, 0.2057, 0.8965], ["O", "18f", 0.082, 0.2079, 0.6068], ["O", "18f", 0.105, 0.2156, 0.25]], "relaxed_in": "r²SCAN", "starting_structure": "a measured one from the Crystallography Open Database"}, "values": {"net_doping_per_cm3": [1e+18, 1e+19, 1e+20, 1e+21], "seebeck_coefficient_microvolt_per_K": {"300 K": [662, 464, 274, 126], "600 K": [780, 582, 385, 197], "900 K": [829, 631, 433, 238]}, "seebeck_coefficient_with_scattering_by_density_of_states_microvolt_per_K": {"300 K": [578, 380, 187, 18], "600 K": [695, 496, 299, 110], "900 K": [758, 559, 361, 168]}, "seebeck_coefficient_by_axis_microvolt_per_K": {"a": {"300 K": [663, 466, 275, 127], "600 K": [779, 580, 383, 194], "900 K": [826, 628, 430, 234]}, "c": {"300 K": [660, 462, 271, 124], "600 K": [784, 586, 389, 203], "900 K": [837, 638, 440, 246]}}, "conductivity_over_relaxation_time_1e18_per_ohm_m_s": {"300 K": [0.0055, 0.055, 0.52, 3.4], "600 K": [0.0025, 0.025, 0.25, 2.1], "900 K": [0.0016, 0.016, 0.16, 1.5]}, "conductivity_over_relaxation_time_by_axis_1e18_per_ohm_m_s": {"a": {"300 K": [0.0057, 0.057, 0.54, 3.6], "600 K": [0.0026, 0.026, 0.26, 2.2], "900 K": [0.0017, 0.017, 0.17, 1.5]}, "c": {"300 K": [0.0051, 0.05, 0.47, 3.1], "600 K": [0.0023, 0.023, 0.23, 2.0], "900 K": [0.0015, 0.015, 0.15, 1.4]}}, "fermi_level_below_the_valence_band_top_eV": {"300 K": [-0.14, -0.08, -0.01, 0.06], "600 K": [-0.36, -0.24, -0.12, 0.01], "900 K": [-0.6, -0.43, -0.25, -0.06]}, "conductivity_mass_in_electron_masses": {"300 K": [5.1, 5.1, 5.5, 8.2], "600 K": [11, 11, 11, 13], "900 K": [17, 17, 17, 19]}, "seebeck_mass_in_electron_masses": {"300 K": [3.7, 3.7, 3.8, 4.8], "600 K": [4.6, 4.6, 4.6, 4.7], "900 K": [4.5, 4.5, 4.5, 4.4]}, "highest_power_factor_over_relaxation_time_1e10_W_per_m_K2_s": {"300 K": 5.5, "600 K": 8.2, "900 K": 8.4}, "doping_at_that_power_factor_per_cm3": {"300 K": 7e+20, "600 K": 1e+21, "900 K": 1e+21}, "seebeck_coefficient_at_that_power_factor_microvolt_per_K": {"300 K": 145, "600 K": 197, "900 K": 238}, "gap_of_these_bands_eV": 3.49}, "ground_state": {"method": "r²SCAN", "program": "dft", "energy_above_hull_meV_per_atom": 0, "magnetic_order": "none"}, "notes_on_the_results": {"notes": ["The holes are so heavy that they may hop rather than move in bands, which the calculation assumes.", "The bands have a gap of 3.49 eV, against a gap of 3.49 eV without spin–orbit coupling.", "Within 0.3 eV of their top, the valence bands have maxima at Γ (one valley), at Γ (one valley, shared by 2 bands, 0.09 eV lower), at a point near k = (0.23, 0.29, 0.13) (6 valleys, 0.19 eV lower), at a point near k = (0.56, 0.21, 0.17) (2 valleys, 0.26 eV lower) and further off at other points. Here k is in the reciprocal axes of the conventional cell. Valleys with a barrier of under 15 meV between them count as one.", "The highest power factor is sought among the dopings of 10¹⁷ to 10²¹ per cm³ that give the coefficient the carriers' own sign, and leave the Fermi level within 0.5 eV of the gap. At 600 and 900 K it is still rising at one of those limits."], "on_the_method": {"known_error": "In our only tests with gaps over 1 eV in r²SCAN, on three oxides and TiCoSb, whose gaps reach 2.2 eV, it fell short of all 14 measured coefficients, typically by a third."}}, "run_times": {"this_property": ["r²SCAN+SOC single point with band energies, 3 runs (42 atoms, 3×3×3 k-mesh): from 40 s (bands at 19 k-points) to 1.9 min (bands at 47 k-points) on 16 vCPUs (AMD EPYC), summing to 3.4 min.", "BoltzTraP2, band interpolation and Boltzmann transport (42 atoms, 24 bands, 73 irreducible k-points): 4 s on 4 vCPUs (AMD EPYC).", "BoltzTraP2, band interpolation and search for valleys (42 atoms, 24 bands, 73 irreducible k-points): 2 s on 4 vCPUs (AMD EPYC).", "Together these used 55 vCPU-minutes."]}}